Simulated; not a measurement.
{"series": "XPS lines: La in place of the oxide's cation at the interface, for amorphous Al₂O₃ between electrodes, by the electrode", "what_changes": "the electrode. The atom with the hole differs too, as each member says", "about": "These values are gathered from the members' own records, and the series may have further members that aren't given here. A pair of members is compared in the methods that have both. The methods disagree on it if two put it in opposite orders, each by more than any stated margin, and it's otherwise too close to tell if one is within that margin. Signs are counted likewise. A percentage is null where the mean size is within the margin. Agreement between methods doesn't show that they're right.", "quantities": [{"quantity": "the change that the defect makes in an atom's O 1s binding energy, in eV", "methods_and_checks": ["XPS binding energies by ΔSCF in VASP 6.6.1, with plane waves to 420 eV and PAW potentials, in the meta-GGA r²SCAN, the meta-GGA LAK and the GGA PBEsol, each self-consistent. A binding energy is the total energy with one core electron taken from one atom, less the ground state's, with the atoms held. The valence electrons relax about the hole. The hole is spherical and has no spin, and the other core electrons are frozen, so there are no multiplets, spin–orbit splittings, satellites or widths. The structures were relaxed beforehand in our DFT code's r²SCAN. The runs have the one k-point (¼, ¼, 0), 0.2 eV of Gaussian smearing and no spin. The electron goes to the Fermi level, so the cell stays neutral. The hole's periodic images are removed by this study's own model of a Gaussian charge between grounded plates, with the oxide's calculated optical permittivity. The metal's electrons screen the hole, partly on its own atom, whose gain is counted in the bands within about 1 eV of the Fermi level. Holes are made only in the metal and within about 5.5 Å of it, since in so small a cell a further one and its images can pull the oxide's conduction band down to the Fermi level. The defect has the lowest form that a search found near its site, from starts that were built by rule or proposed by learned potentials. It's named as it was built, and its bonds show what it became. Only a few of the added and near atoms have a hole. Most near ones were picked for a bond to an added atom or for the largest change of their potential in our DFT code, so they aren't typical. The Fermi level sets its charge. Its own images are removed by that model too, with the static permittivity and a charge that is fitted to the far atoms' levels. Each binding energy is calculated as a difference from the same line in a gas, and put on an absolute scale by the measured O 1s at 539.9 eV in H₂O (as given in Huang, J. Chem. Theory Comput., 20, 7990, 2024). A shift uses no measured value. Against measurements, this study's HSE06 values (r²SCAN's at metals) were off on average by 0.32 eV (28.4%) in 55 shifts of atoms at interfaces or defects (with the right sign in 50 of the 51 of 0.3 eV or more), 0.33 eV (12.1%) in 16 shifts between layers (with the right sign in 16 of the 16 of 0.3 eV or more) and 0.42 eV (42% of a typical shift of 1 eV) in 38 lines counted from another element's or from a metal's Fermi level. Our marks are 25% with nine right signs in ten for each of the first two groups, and 0.5 eV for the third. By those, the first misses. Without GeO₂'s values, whose miss led us to change Ge's PAW file, the first group was 0.29 eV (26.6%) off, and the first misses. 49 more measured values have no calculated one. A measured peak's assignment to a bonding is itself often inferred, and some were measured on another shell, as Ga's and Ge's 3d. Of the shifts in the first two groups, O's 12 were 0.50 eV (32.1%) off. As a test of the frozen core, HSE06's shifts between gas molecules were set against all-electron ΔSCF in PySCF: O 1s was, on average over 15 shifts, 0.02 eV (1%) off. Each value is one atom's, in one small model, and atoms of one bonding differ by a few tenths of an eV in a glass. The core is frozen but for the hole."], "members": [{"member": "Mo(110) with 6.2 more O per nm²: La in place of Al (built at Al113), 2.4 Å into the amorphous Al₂O₃ from the electrode's outer plane at interface 1: O147, 3.5 Å from the defect's centre, with bonds to three Al", "r²SCAN": -0.38, "LAK": -0.35, "PBEsol": -0.37}, {"member": "Mo(110) with 6.2 more O per nm²: La in place of Al (built at Al113), 2.4 Å into the amorphous Al₂O₃ from the electrode's outer plane at interface 1: O227, bonded to the added La, with bonds to two Al and one La", "r²SCAN": -0.63, "LAK": -0.63, "PBEsol": -0.59}, {"member": "TiN(001) with 5.2 more O per nm²: La in place of Al (built at Al175), 3.6 Å into the amorphous Al₂O₃ from the electrode's outer plane at interface 1: O150, bonded to the added La, with bonds to two Al and one La", "note": "With the defect, La313 lies 2.0 Å from the site of Al175, on which it was put; 5 bonds beyond the defect's own atoms have formed or broken, so the changes include a rearrangement of the stack.", "r²SCAN": -0.21, "LAK": -0.22, "PBEsol": -0.17}], "agreement": {"margin": 0.1, "all methods": {"on_each_member's_sign": {"agree": 3, "disagree": 0}, "on_each_pair's_order": {"agree": 3, "disagree": 0}}, "LAK against r²SCAN": {"on_each_member's_sign": {"agree": 3, "disagree": 0}, "on_each_pair's_order": {"agree": 3, "disagree": 0}, "mean_difference": 0.00667, "mean_absolute_difference_as_percent_of_the_mean_size": 3.3, "mean_absolute_difference_in_changes_between_members_as_percent_of_their_mean_size": 9.5}, "PBEsol against r²SCAN": {"on_each_member's_sign": {"agree": 3, "disagree": 0}, "on_each_pair's_order": {"agree": 3, "disagree": 0}, "mean_difference": 0.03, "mean_absolute_difference_as_percent_of_the_mean_size": 7.4, "mean_absolute_difference_in_changes_between_members_as_percent_of_their_mean_size": 7.1}}}]}